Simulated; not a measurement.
{"subject": "Diffusion of one Ru adatom on Ni(111) under 3% of biaxial tension", "series": ["Adatoms on Ni(111) under 3% of biaxial tension, in which the adatom changes", "Ru adatoms on Ni(111), under strain, in which the biaxial strain changes"], "substrate": "The cell has Ni₆₄ and one adatom, in 10.35 × 10.35 Å at 60°, and is 22.0 Å high. It was cut from the fcc crystal (a = 3.554 Å in RPBE), with close-packed rows along x, and its lowest 32 atoms are held. In RPBE the slab's moments of over 0.3 μB are all parallel. The clean slab was relaxed in each semilocal method, also from one random shake, which found nothing lower by over 0.02 eV. No other reconstruction was tried, whatever the real face does.", "method": {"RPBE": "Plane-wave PAW in the DFT code, with a cutoff of 420 eV (the middle of a smooth one), 3 × 3 k-points centred on Γ, Gaussian smearing of 0.15 eV extrapolated to zero, and a dipole correction. Spin is collinear, with a free moment. Each site and saddle is converged to 0.03 eV/Å on DFT's own forces, and each saddle's DFT curvature along its path is negative or nearly zero, unless a doubt says otherwise. Forces had an SCF tolerance of 1e-6 eV an atom, which is looser than the default. Each energy had the default, and the program's search for lower electronic states. In a magnetic slab that search keeps the order of the slab's moments.", "r²SCAN+rVV10": "Converged in the same way at its own lattice constant (-2.5%), with a cutoff of 510 eV. Its points began at RPBE's, and it had no search of its own for other sites or paths.", "search": "The learned potential PET-OMat-S v1.0.0, corrected to this case's 11 RPBE points, proposed the structures. From 6 unlike places it found 2 sites and traced 2 paths between sites, and 4 exchanges with one surface atom, of which DFT followed the lowest if it came within about 0.6 eV of the hops. Every energy here is DFT's, but which sites a saddle joins, and the stability of each point in other directions, rest on that corrected potential. An exchange that DFT didn't follow can still end far below the adatom's lowest site.", "left_out": "The energies have no zero-point or thermal part, and no spin–orbit coupling. The cell is neutral, and the surface has no defects but those named."}, "known_errors": ["No measurement on a strained, capped, alloyed or partly covered metal was compared. Against 87 measured barriers on flat faces, mostly of metals, r²SCAN+rVV10's median error is 26% (0.08 eV), more often too high than too low, which misses our mark of 20%. Between cases that share an adatom or a substrate and differ by over 0.1 eV, it has the right order in 169 of 186 pairs, with a mean error of 47% of the mean difference. The measurements have errors too, and those of different laboratories sometimes differ severalfold. On the 67 that all three have, the median errors are 25% in r²SCAN+rVV10, 26% in PBEsol and 19% in RPBE.", "Against 26 measured adsorption energies of metal atoms, nearly all on metals, r²SCAN+rVV10's median error is 26% (0.53 eV; always guessing the measured median gives 15%), and it binds too strongly in 21. That misses our mark of 10%.", "A harder search from other starts, begun on another potential, was made for 24 random cases of this sort. It changed none of 31 barriers by over 0.03 eV, and 2 more had a value in only one of the searches. Rearranged structures are only met by chance, and it met one over 0.1 eV below the usual search's lowest in 1 of those cases. In one its lowest site was 1.6 eV (20%) higher.", "In 15 random cases on flat metals, two more layers with a finer k-mesh and more vacuum changed barriers by a mean of 0.01 eV (2% of their mean size) and at most 0.03 eV, and adsorption energies by a mean of 0.04 eV (1% or less of their mean size) and at most 0.14 eV. In 1 case the larger cell gave no barrier. In one more the two cells' lowest sites were unlike structures, 2.8 eV apart.", "In 11 random cases on flat metals, a wider cell changed barriers by a mean of 0.01 eV (3% of their mean size) and at most 0.07 eV, and adsorption energies by a mean of 0.04 eV (1% of their mean size) and at most 0.11 eV. In one more the two cells' lowest sites were unlike structures, 1.1 eV apart."], "meanings": "An adsorption energy is from the clean slab and the free atom, and is negative where the atom binds. A barrier for hopping is the highest saddle on the lowest route that was found from the adatom's lowest site to a copy of it, less that site's energy. A structure counts as rearranged, and not as a site, if an atom of the slab has left its place, or if the adatom lies over 2 Å below where it would touch the slab from above (by covalent radii).", "energies_eV": {"barrier for hopping, in the easiest direction": {"RPBE": 0.097, "r²SCAN+rVV10": 0.108}, "adsorption energy": {"RPBE": -4.047, "r²SCAN+rVV10": -4.672}}, "rates_per_second": {"about": "At 25, 100, 250 and 400 °C, for crossing one copy of that saddle from the site that its barrier counts from, by transition-state theory with no tunnelling or recrossing. Every method takes RPBE's prefactors, which treat the adatom alone, on a held slab, as a quantum harmonic oscillator. The prefactors haven't been checked against measurements, and an error of 0.1 eV in a barrier changes a rate 49-fold at 25 °C and 5.6-fold at 400 °C.", "hopping, in the easiest direction": {"prefactor": "2.3e12, 2.3e12, 2.3e12, 2.3e12 (from vibrations of 2.9, 2.9 and 5.4 THz at the site, and 3.7 and 5.4 THz across the saddle)", "RPBE": "5.2e10, 1.1e11, 2.6e11, 4.3e11", "r²SCAN+rVV10": "3.4e10, 7.9e10, 2.1e11, 3.5e11"}}, "routes_in_RPBE": {"barrier for hopping, in the easiest direction": "Routes of this height span the whole plane. On the corrected potential one of them has 2 moves, of 1.5 and 1.5 Å, and advances by (1.3, -2.2) Å."}, "sites_and_saddles_in_RPBE": {"lowest site": {"place": "an hcp hollow (above an atom of the second layer)", "nearest_neighbours_A": "3 Ni at 2.34", "height_over_the_clean_slab's_outermost_atom_A": 1.73, "most_displaced_atom_of_the_slab": "Ni, by 0.12 Å", "adatom's_Bader_charge_e": 0.01, "adatom's_Hirshfeld_moment_muB_along_the_top_layer's": 2.39, "change_in_the_work_function_eV": -0.4, "atoms_around_the_adatom_A": "Ru 0.00 0.00 0.00; Ni 1.40 0.81 -1.70; Ni -1.40 0.81 -1.70; Ni 0.00 -1.62 -1.70; Ni 2.58 -1.49 -1.70; Ni 0.00 2.98 -1.70; Ni -2.58 -1.49 -1.70; Ni 0.00 0.00 -3.70"}, "saddle of the hop": {"energy_over_the_lowest_site_eV": 0.097, "place": "0.2 Å from a bridge", "nearest_neighbours_A": "2 Ni at 2.30, 1 Ni at 2.54", "height_over_the_clean_slab's_outermost_atom_A": 1.74, "most_displaced_atom_of_the_slab": "Ni, by 0.18 Å", "adatom's_Bader_charge_e": 0.01, "adatom's_Hirshfeld_moment_muB_along_the_top_layer's": 2.39, "change_in_the_work_function_eV": -0.4, "adatom's_rough_share_of_the_motion_along_the_path": 0.81, "atoms_around_the_adatom_A": "Ru 0.00 0.00 0.00; Ni 1.48 -0.21 -1.75; Ni -1.48 -0.21 -1.75; Ni 0.00 1.95 -1.62; Ni 0.00 -2.36 -1.64; Ni 2.62 2.05 -1.72; Ni -2.62 2.05 -1.72; Ni 0.00 -0.95 -3.71; Ni 2.62 -2.47 -1.73; Ni -2.62 -2.47 -1.73; Ni -1.30 1.28 -3.72; Ni 1.30 1.28 -3.73"}, "other site 1": {"energy_over_the_lowest_site_eV": 0.058, "place": "an fcc hollow (above no atom of the second layer)", "nearest_neighbours_A": "3 Ni at 2.35", "height_over_the_clean_slab's_outermost_atom_A": 1.78, "most_displaced_atom_of_the_slab": "Ni, by 0.10 Å", "adatom's_Bader_charge_e": 0.02, "adatom's_Hirshfeld_moment_muB_along_the_top_layer's": 2.39, "change_in_the_work_function_eV": -0.42, "atoms_around_the_adatom_A": "Ru 0.00 0.00 0.00; Ni 1.37 -0.79 -1.73; Ni 0.00 1.58 -1.73; Ni -1.37 -0.79 -1.73; Ni 2.59 1.50 -1.75; Ni -2.59 1.50 -1.75; Ni 0.00 -2.99 -1.75; Ni 1.29 0.74 -3.76; Ni -1.29 0.74 -3.76; Ni 0.00 -1.49 -3.76"}}, "clean_surface": {"work_function_eV": {"RPBE": 4.76, "r²SCAN+rVV10": 4.82}, "top_layer's_d_band_centre_from_the_Fermi_level_eV": {"RPBE": {"Ni": -1.34}}, "largest_Hirshfeld_moment_of_an_atom_muB": {"RPBE": 0.72, "r²SCAN+rVV10": 0.87}}, "free_atom": {"moment_muB": {"RPBE": 4.0, "r²SCAN+rVV10": 4.0}}, "run_times": ["r²SCAN+rVV10 relaxation of a bulk metal in the DFT code (1 atoms): 9 s on 8 vCPUs (AMD EPYC).", "r²SCAN+rVV10 relaxation of a clean slab (64 atoms): 674 s on 16 vCPUs (AMD EPYC).", "RPBE relaxation of a bulk metal in the DFT code (1 atoms): 8 s on 8 vCPUs (AMD EPYC).", "RPBE relaxation of a clean slab, 2 runs (64 atoms): 36 to 296 s each on 16 vCPUs (AMD EPYC, AMD EPYC 9755).", "search for sites and paths on the learned potential PET-OMat-S v1.0.0 (65 atoms): 101 s on 8 vCPUs (AMD EPYC).", "RPBE single points that steer the search in the DFT code, 2 runs (65 atoms): 15 to 16 s each on one H100.", "search for sites and paths on the learned potential PET-OMat-S v1.0.0, corrected to the DFT points so far, 2 runs (65 atoms): 65 to 104 s each on 8 vCPUs (Intel Xeon).", "RPBE points that settle a minimum, and its search for lower states, in the DFT code, 2 runs (65 atoms): 29 to 45 s each on one H100.", "RPBE points that settle a saddle, and its search for lower states, in the DFT code (65 atoms): 50 s on one H100.", "RPBE single point of a clean slab, with the search for lower states, in the DFT code (64 atoms): 184 s on 16 vCPUs (AMD EPYC).", "RPBE states of a free atom in the DFT code (1 atoms): 16 s on 8 vCPUs (AMD EPYC).", "RPBE single points for the adatom's vibrations in the DFT code, 2 runs (65 atoms): 23 to 27 s each on one H100.", "r²SCAN+rVV10 single point of a clean slab, with the search for lower states, in the DFT code (64 atoms): 1,028 s on 16 vCPUs (AMD EPYC).", "r²SCAN+rVV10 states of a free atom in the DFT code (1 atoms): 43 s on 8 vCPUs (AMD EPYC).", "r²SCAN+rVV10 points that settle a minimum, and its search for lower states, in the DFT code, 2 runs (65 atoms): 43 to 51 s each on one H100.", "r²SCAN+rVV10 points that settle a saddle, and its search for lower states, in the DFT code (65 atoms): 49 s on one H100."]}